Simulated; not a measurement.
{"film": "amorphous In–Ga–Zn oxide (In:Ga:Zn = 4:2:3)", "defect": "two H in an oxygen vacancy", "method": "Plane-wave PAW DFT in VASP 6.6.1, with the potentials In_d, Ga_d_GW, Zn, O and H, at 450 eV, in a periodic amorphous cell of about 72 metal atoms, made self-consistent at the one k-point (¼, ¼, ¼). Each run begins with a rough one in PBEsol, which in a charged cell gives a BRMIX warning, as it starts from neutral atoms. Every run is a single point at a structure that r²SCAN relaxed in our DFT code, in a cell that a learned potential had quenched. A defect's structure is a minimum from a search about one site. It needn't be the lowest there, nor its charge the stable one. The cell has one defect for about 100 O, and a uniform background cancels any charge. Its O are matched to the perfect film's by the least movement, which also names any vacant site, and a distance from the defect is from the nearest of that site and its H. r²SCAN and LAK are meta-GGAs, and HSE06 is a screened hybrid. A shift is a core electron's binding energy, as XPS sees it, less its element's mean in the perfect cell. An initial-state shift has no hole, and is that of the depth of r²SCAN's 1s level, for the metals too. A shift with the hole comes from the cost in total energy of taking an electron from one atom's O 1s, In 3d, Ga 2p or Zn 2p shell and out of the cell, while the valence electrons relax, without spin, and the atoms and the other core electrons are held. That cost less the 1s level's depth is set against its mean over eight O, or two atoms of that metal, drawn at random from the perfect cell, and the difference is added to the initial-state shift. A defect's cell is aligned with the perfect one on the levels of the half of the atoms that lie furthest from the defect. The atoms described are any hydroxyl's O, the nearest metal to any H on metal and, where electrons are trapped, the nearby metal or pair of metals whose spheres gain most s electrons in r²SCAN. Beside an H, those must also match the metals that hold the electrons in our DFT code. If that leaves no O or no metal, the most changed one is added, which is that within 4 Å whose 1s level the defect moves most, up or down. In, Ga and Zn count as bonded to O within 2.65, 2.35 and 2.5 Å, and to H within 2.45, 2.2 and 2.25, and H to O within 1.3.", "film's_making": "The film is modelled by 6 cubic, periodic and stoichiometric cells of 168 atoms, with no surface and no hydrogen of their own. A learned potential cooled each from a melt, at 10 K/ps from 1,900 to 700 K, at no pressure. 2 more of this film's cells were dropped for beginning to crystallise. r²SCAN relaxed the cells to zero pressure, though a cube keeps a shear stress of about 1 GPa, and aged them: it put a vacancy (neutral, and +2) or a proton at each O, or a hydride beside each metal atom, relaxed, undid that and relaxed again, and kept any form that was over 0.04 eV lower with no O–O or metal–metal bond. A wider search can still find lower ones. A sputtered or ALD film isn't made so, and its structure may differ.", "known_errors": "An initial-state shift can have the wrong sign beside a defect: in our first 450 or so defects, r²SCAN's hole added 0.4 to 1.0 eV at a hydroxyl, and took 0.3 to 1.0 eV from a metal with trapped electrons, 0.2 ± 0.1 from a hydride's metal and 0.1 ± 0.2 from an O beside a vacancy. Beside a charged defect that was alone, with no free carriers, the shifts would be roughly 0.2 eV higher for each positive charge and lower for each negative one, which can be 100% of them, and that isn't added. The few drawn atoms leave the zero of the shifts with a hole unsure by about 0.04 eV, or 8% of a shift of 0.5 eV. In five defects' cells, a cutoff of 600 eV or four k-points moved r²SCAN's shifts by at most 0.01 eV, or 2% of their mean size. Between gases, such shifts were within about 5% of those of PySCF with all electrons, though each metal had only two or three gases. No larger cell was tried, and no second code has repeated a film.", "lab_check": "Against hydroxyls' measured O 1s shifts in eight crystalline hydroxides and oxyhydroxides, r²SCAN's were 14% (0.16 eV) off on average, mostly too small, which passes our bar of 25%. LAK's and HSE06's were 12% off. In amorphous InGaZnO₄, ZnGa₂O₄ and ZnAl₂O₄, seven separations of O 1s from a metal's line, less the same in that metal's own oxide, were 92% (0.23 eV) off in r²SCAN, which misses that bar, though the sources themselves scatter by 0.1 to 0.3 eV. The shifts of metal–metal bonds in GaSe and InSe had the right sign and were 33% too small, but are too few for a test. No shift at a vacancy or a hydride was checked.", "series": "XPS shifts: pairs of H in oxygen vacancies in amorphous In–Ga–Zn oxide (In:Ga:Zn = 4:2:3)", "cell": {"name": "cell 2, site 113", "atoms_with_no_defect": "In32 Ga16 Zn24 O96", "side_Å": 12.93, "film's_density_g/cm³": 6.04}, "charge": "0", "hydrogen_is": "two H on metals", "metals_about_the_vacant_site_in_the_perfect_film": "In3", "atoms_within_4_Å_of_the_defect_or_described_below,_by_their_numbers_in_this_cell,_xyz_in_Å": "the vacant site: 0.46 -0.20 -0.97; H 167: 0.00 0.00 0.00; H 168: 1.10 0.40 -1.88; In 15: 0.44 -1.42 0.96; In 3: 0.88 -0.94 -3.03; In 14: 0.23 1.75 -0.58; In 16: 3.00 1.69 -2.37; O 112: 0.83 2.81 -2.48; O 141: -1.90 -1.43 0.79; O 94: 1.69 -2.32 -1.49; O 158: 2.57 0.17 -3.99; O 109: 2.30 2.20 -0.44; O 87: 2.52 -0.90 0.92; O 120: 3.83 -0.32 -1.82; O 136: -1.00 -1.87 -2.77; O 95: -0.64 2.57 1.09; O 88: -1.51 1.71 -1.85; O 159: -0.77 0.43 -4.12; Ga 36: -0.55 2.22 -3.55; Ga 44: 3.16 -1.54 -0.67; Zn 57: -2.06 -2.03 -1.07; O 110: 0.01 -1.11 2.94; Ga 37: -3.10 -0.30 1.54; O 153: 0.30 -3.52 0.58; O 121: -3.40 1.35 0.74; O 103: 1.62 -2.30 -4.47; O 134: 0.73 2.28 -5.25; Zn 60: 4.23 -0.94 -3.77; Ga 41: 1.24 -4.07 -0.98; Ga 46: -2.36 -0.53 -3.73; In 23: -3.49 1.21 -1.52", "atoms": [{"line": "O 1s of atom 158", "is": "the most changed O within 4 Å", "neighbours_(and_how_many_O_each_metal_has)": "Zn at 2.00 Å (5 O), In at 2.10 Å (5 O), In at 2.23 Å (5 O), In at 2.26 Å (6 O)", "from_the_defect_Å": 2.58, "in_the_perfect_film": "Zn at 2.11 Å (5 O), In at 2.15 Å (6 O), In at 2.18 Å (5 O), In at 2.21 Å (6 O)", "moved_from_there_Å": 0.3, "initial-state_shift_in_r²SCAN_eV": -0.43, "of_which_the_change_from_the_perfect_film_eV": -0.27, "shift_with_the_hole_eV": {"r²SCAN": -0.6, "LAK": -0.63, "HSE06": -0.6}}, {"line": "In 3d of atom 15", "is": "the nearest metal to an H on metal", "neighbours": "O at 2.05, 2.13, 2.14 and 2.34 Å; H at 1.77 Å; nearest metal Ga at 3.16 Å", "from_the_defect_Å": 1.77, "in_the_perfect_film": "O at 2.07, 2.10, 2.14, 2.18 and 2.23 Å; nearest metal Ga at 3.13 Å", "moved_from_there_Å": 0.19, "initial-state_shift_in_r²SCAN_eV": 0.23, "of_which_the_change_from_the_perfect_film_eV": 0.23, "shift_with_the_hole_eV": {"r²SCAN": 0.09, "LAK": 0.08, "HSE06": 0.11}}, {"line": "In 3d of atom 3", "is": "the nearest metal to an H on metal", "neighbours": "O at 2.12, 2.12, 2.22, 2.23 and 2.41 Å; H at 1.78 Å; nearest metal Ga at 3.33 Å", "from_the_defect_Å": 1.78, "in_the_perfect_film": "O at 2.09, 2.11, 2.15, 2.17, 2.21 and 2.45 Å; nearest metal Ga at 3.29 Å", "moved_from_there_Å": 0.16, "initial-state_shift_in_r²SCAN_eV": 0.12, "of_which_the_change_from_the_perfect_film_eV": 0.21, "shift_with_the_hole_eV": {"r²SCAN": 0.01, "LAK": 0.0, "HSE06": 0.0}}], "other_atoms_within_4_Å": {"columns": "the atom (and its neighbours), its distance from the defect in Å, its initial-state shift in r²SCAN, and the change in that from the perfect film, in eV", "rows": ["In 14 (4 O and 2 H, was 5 O) 1.86 -0.02 0.30", "In 16 (6 O and 1 H, was 6 O) 2.35 -0.10 0.06", "O 112 (In3Ga) 2.50 0.19 -0.17", "O 141 (InGaZn) 2.50 -0.17 -0.10", "O 94 (InGa2) 2.51 0.12 0.22", "O 109 (In3) 2.60 -0.59 0.00", "O 87 (In2Ga) 2.83 -0.27 0.10", "O 120 (In2GaZn) 2.83 -0.13 -0.02", "O 136 (InGaZn2) 2.86 -0.14 0.16", "O 95 (InZn2) 2.86 -0.36 -0.17", "O 88 (In2Ga) 2.88 -0.35 0.04", "O 159 (InGa2Zn) 2.92 0.61 -0.10", "Ga 36 (5 O) 2.98 0.00 -0.01", "Ga 44 (4 O) 3.03 -0.49 0.04", "Zn 57 (4 O) 3.08 -0.05 0.14", "O 110 (In3) 3.14 -0.20 0.05", "Ga 37 (4 O) 3.48 -0.01 -0.03", "O 153 (InGa2) 3.58 0.26 0.04", "O 121 (In2GaZn) 3.73 0.32 0.03", "O 103 (InGa2) 3.78 0.59 0.18", "O 134 (InGaZn2) 3.88 -0.24 -0.07", "Zn 60 (5 O) 3.89 -0.15 -0.16", "Ga 41 (4 O) 3.95 0.21 0.10", "Ga 46 (5 O) 3.96 0.05 -0.05", "In 23 (6 O, was 5 O) 4.00 0.23 -0.03"]}, "initial-state_shifts_in_r²SCAN_of_the_cell's_95_O": {"mean_change_from_the_perfect_film_of_the_16_within_4_Å_eV": 0.0, "greatest_eV": {"here": 0.83, "at_the_same_sites_in_the_perfect_film": 0.83}, "number_over_+0.8_eV": {"here": 2, "at_the_same_sites_in_the_perfect_film": 1}}, "mean_seconds_for_one_hole_on_16_vCPUs,_with_the_last_two_starting_from_r²SCAN's_orbitals": {"the start in PBEsol": 226, "r²SCAN": 428, "LAK": 512, "HSE06": 2861}, "run_times": ["r²SCAN ground state, with core levels and field gradients, in VASP, 2 runs (168 to 169 atoms): 508 to 521 s each on 16 vCPUs (Intel Xeon).", "single points with a core hole in r²SCAN, then LAK, then HSE06, in VASP, 3 runs (169 atoms): 3,805 to 4,147 s each on 16 vCPUs (AMD EPYC).", "LAK ground state, with core levels and field gradients, in VASP (169 atoms): 950 s on 16 vCPUs (AMD EPYC).", "HSE06 ground state, with core levels and field gradients, in VASP (169 atoms): 2,681 s on 16 vCPUs (AMD EPYC)."]}